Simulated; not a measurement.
{"step": "N2H4* → 2 NH2*", "covered_by": "CH2CHCH2*, 3 in the cell, or 2.9 a nm²", "face": "Ru(0001)", "about": "Part of a network of reactions for the thermal atomic layer deposition of Ru on itself. The slab was cut from the crystal at rev-vdW-DF2's lattice (a = 2.711, c = 4.276 Å), and is 6.4 Å thick, with its lowest 50% of atoms held. In rev-vdW-DF2's tests of this slab with Cl, CO and an adatom, a finer k-mesh than the energies' moved an energy of adsorption by up to 0.01 eV (0.5%), a wider cell (where the site was the same) by 0.01 eV (0.6%), and more held layers by 0.07 eV (3.3%), where the percentages are of those energies' mean size.", "method": "Plane-wave PAW DFT in our DFT code. rev-vdW-DF2 made the structures and vibrations, from starts that learned potentials proposed, and r²SCAN+rVV10, optB88-vdW and RPBE are single points on those structures. optB88-vdW is close kin to rev-vdW-DF2, so their agreement shows little. RPBE has no dispersion, so it binds large fragments too weakly, to the slab and to each other. A star marks what is adsorbed. Energies are electronic, with no zero-point energy unless they say so. PET-MAD ran with D3 dispersion. The slab is Ru64, with its lowest 32 atoms held, in a cell of 1.02 nm² by 22.5 Å, with a dipole correction. Its k-mesh is 2×2 shifted for structures and 3×3 shifted for energies, which are extrapolated from a Gaussian smearing of 0.2 eV. Each energy had a search for lower electronic states. rev-vdW-DF2's also tested for a magnet, and the other methods have spin only where it found one. In a bond or a structure the slab's atoms are marked (s) and the layer's (l), and z is from the slab's highest atom under the layer alone. Atoms count as bonded within 1.22 times the sum of their covalent radii plus 0.1 Å, and hollows of different stacking aren't told apart. Wavenumbers are with the slab held still, so by the reduced mass the stretch of a bond to one of its atoms is too low, by up to about half where that atom is much the lighter. The layer is held still too, so the stretch of a heavy atom's bond to one of its light atoms can be several times too low. The layer's copies are spectators, and whatever the equation names is added to them. Every structure has that same count, which stay whole on the slab but are arranged anew, and its energy is taken against the layer alone, as its own search arranged it, which needn't be the lowest way. What is added can squeeze the spectators into the rest of a small cell, which can cost more than on a wide face at this coverage. Only a metal atom that is added, bare or in a complex, may bond to spectators, and not if one of its ligands is their like. Any other bond to one counts as another species, and so as another step. Whether such a layer would form, or last at a process's temperature, isn't tested here. Each reactant and product is at its lowest found, in a cell of its own with the whole layer.", "the_layer_alone_in_rev-vdW-DF2": {"copies_by_their_bonds": {"C to 1 Ru (×3)": 2, "C to 1 Ru; C to 2 Ru (×2)": 1}}, "search": "The learned potential PET-MAD began 18 scans and 40 guesses with the bonds half made, tried tops in 64 further arrangements of the spectators, and refined the lowest. DFT tried 3 of its lowest paths, and a lower one may exist. Moves between sites, of the spectators too, are taken to be faster than the step.", "known_errors": ["Against 15 barriers of small molecules on Ru, Rh, Ir and NiAl, derived from measurements (three are those of functionals that match molecular beams, one of them RPBE), the mean absolute error was 0.41 eV (46% of the mean size) in rev-vdW-DF2, 0.50 (55%) in r²SCAN+rVV10, 0.35 (39%) in optB88-vdW and 0.16 (18%) in RPBE. On average rev-vdW-DF2 put the 7 from the gas 0.56 eV (77%) too low, the 5 splittings on the surface 0.29 eV (31%) too low and the 3 recombinations 0.28 eV (22%) too high. In rev-vdW-DF2, 29 differences between them of over 0.2 eV (0.87 on average) were 58% off, and 86% had the right sign. So rev-vdW-DF2 missed our pass mark (0.2 eV and 25%, with differences under 50% off and 85% right in sign). RPBE met it. Trends between faces are barely tested. No measured case had a halogen, a precursor or a large ligand, or was on Mo or a silicide.", "That check is of clean faces. Among spectators only two values were checked, water's binding among O on Ru and CO's barrier to burning among O on Rh (with 0.44 of a layer, against the measured 0.5), and the mean absolute error was 0.18 eV (20% of the mean size) in rev-vdW-DF2, 0.33 (37%) in r²SCAN+rVV10, 0.18 (21%) in optB88-vdW and 0.27 (30%) in RPBE. These are too few for a pass.", "A lower arrangement may exist. A fragment that is no step's reactant has seldom had such a start.", "Of 161 random states and tops on covered faces, a search twice as long from another seed found one lower by over 0.1 eV for 29 (18%), by 1.12 eV at most, and only a higher one for 25. It found one for 1 of the 2 that had none.", "In 14 random cases with no spin in the narrower cells, VASP's r²SCAN+rVV10 gave the saddles' heights over their two ends within 0.008 eV of this program's on average (1.0% of their mean size), and 0.04 eV at worst."], "outcome": "The top is a saddle that was converged on DFT's forces, with a negative curvature along its mode. DFT relaxations from its two sides gave the structures before and after it. Those could stop at 0.05 eV/Å, so either may be a shelf and no true minimum.", "top_above_the_reactants_eV": {"covered": {"rev-vdW-DF2": 0.32, "r²SCAN+rVV10": 0.34, "optB88-vdW": 0.37, "RPBE": 0.49, "range": "0.17 eV, 45% of their mean size (0.05 eV without RPBE)"}, "clean": {"rev-vdW-DF2": 0.31, "r²SCAN+rVV10": 0.4, "optB88-vdW": 0.26, "RPBE": 0.29}}, "top_above_the_free_molecule_eV": {"covered": {"rev-vdW-DF2": -0.82, "r²SCAN+rVV10": -0.95, "optB88-vdW": -0.73, "RPBE": 0.49, "range": "1.44 eV, 193% of their mean size (0.22 eV without RPBE)", "signs": "differ, but only by RPBE's"}, "clean": {"rev-vdW-DF2": -1.43, "r²SCAN+rVV10": -1.51, "optB88-vdW": -1.41, "RPBE": -0.49}}, "top_above_the_products_eV": {"covered": {"rev-vdW-DF2": 2.29, "r²SCAN+rVV10": 2.49, "optB88-vdW": 2.32, "RPBE": 2.22, "range": "0.27 eV, 12% of their mean size (0.20 eV without RPBE)"}, "clean": {"rev-vdW-DF2": 1.96, "r²SCAN+rVV10": 2.16, "optB88-vdW": 1.94, "RPBE": 1.89}}, "reaction_energy_eV": {"covered": {"rev-vdW-DF2": -1.97, "r²SCAN+rVV10": -2.15, "optB88-vdW": -1.95, "RPBE": -1.73, "range": "0.42 eV, 22% of their mean size (0.20 eV without RPBE)", "signs": "agree"}, "clean": {"rev-vdW-DF2": -1.65, "r²SCAN+rVV10": -1.76, "optB88-vdW": -1.67, "RPBE": -1.59}}, "rise_of_the_top_from_the_clean_face_eV": {"rev-vdW-DF2": 0.61, "r²SCAN+rVV10": 0.56, "optB88-vdW": 0.68, "RPBE": 0.98, "range": "0.42 eV, 59% of their mean size (0.12 eV without RPBE)", "signs": "agree"}, "rates": {"about": "By transition-state theory, at kT/h over the highest in free energy of the top and the two sides, with no tunnelling, diffusion or count of equivalent paths. Where two fragments meet, a constant is per site, and is to be multiplied by both coverages. The adsorbate's atoms vibrate harmonically on a rigid slab, with imaginary modes and those under 50 cm⁻¹ raised to that, which understates the entropy of what is loosely bound. They leave out the layer's own vibrations and the entropy of its arrangements.", "°C": [200, 300, 400], "forward": {"rev-vdW-DF2_zero_point_change_to_the_top_eV": -0.08, "rev-vdW-DF2_prefactor_over_the_top_at_300_°C_per_s": "5.2e+12", "log10_rate_constant_per_s": {"rev-vdW-DF2": [10.1, 10.6, 11.0], "r²SCAN+rVV10": [9.9, 10.4, 10.8], "optB88-vdW": [9.6, 10.2, 10.6], "RPBE": [8.3, 9.1, 9.7], "range": [1.8, 1.5, 1.3], "range_without_RPBE": [0.5, 0.4, 0.4]}}, "backward": {"rev-vdW-DF2_zero_point_change_to_the_top_eV": 0.01, "rev-vdW-DF2_prefactor_over_the_top_at_300_°C_per_s": "7.3e+12", "log10_rate_constant_per_s": {"rev-vdW-DF2": [-11.7, -7.4, -4.4], "r²SCAN+rVV10": [-13.8, -9.1, -5.8], "optB88-vdW": [-12.0, -7.6, -4.6], "RPBE": [-10.9, -6.7, -3.8], "range": [2.9, 2.4, 2.0], "range_without_RPBE": [2.1, 1.7, 1.4]}}, "from_the_gas": {"about": "Of an ideal gas that is trapped at every collision, and then either leaves or takes this step, on 15 sites a nm². It assumes a free way to where the path begins, which may be a ready hole in the layer, so the real chance may be orders of magnitude lower.", "collisions_per_site_and_s_at_10_Pa": [14000.0, 13000.0, 12000.0], "log10_chance_per_collision_if_the_way_in_is_free": {"rev-vdW-DF2": [0.0, 0.0, 0.0], "r²SCAN+rVV10": [0.0, 0.0, 0.0], "optB88-vdW": [0.0, 0.0, 0.0], "RPBE": [-9.5, -8.5, -7.8], "range": [9.5, 8.5, 7.8], "range_without_RPBE": [0.0, 0.0, 0.0]}}}, "in_rev-vdW-DF2": {"apart": {"N2H4*": "N to 1 Ru (×2)", "NH2*": "N to 2 Ru"}, "along_the_path": {"before": {"eV_against_the_top_on_the_structures_mesh": -0.25, "parting_N1–N4_Å": 1.48, "bonded": "N to 1 Ru (×2)"}, "top": {"eV_against_the_top_on_the_structures_mesh": 0.0, "parting_N1–N4_Å": 1.81, "bonded": "N to 1 Ru (×2)"}, "after": {"eV_against_the_top_on_the_structures_mesh": -1.53, "parting_N1–N4_Å": 2.75, "bonded": "N to 2 Ru; N to 1 Ru"}}, "at_the_top": {"bonds_to_the_slab_Å": {"N1–Ru(s)": [2.06], "N4–Ru(s)": [2.06]}, "own_bonds_Å": {"N1–H2": 1.03, "N1–H3": 1.03, "N1–N4": 1.81, "N4–H5": 1.03, "N4–H6": 1.03}, "bader_charge_e": -0.11, "bader_charges_e": {"N1": -0.77, "H2": 0.36, "H3": 0.36, "N4": -0.76, "H5": 0.35, "H6": 0.35}, "work_function_eV": {"the_layer_alone": 3.92, "with_it": 3.3}, "wavenumbers_cm-1": "451i 161 173 231 415 418 535 551 832 899 925 935 1425 1450 3263 3279 3375 3393", "to_the_nearest_spectators_Å": ["H6–H(l) 1.93", "H2–H(l) 2.09", "H5–H(l) 2.13"], "structure_Å": "N1 0.00 0.00 2.02; H2 0.81 0.18 2.63; H3 -0.67 -0.61 2.51; N4 -0.88 1.58 2.02; H5 -1.74 1.35 2.52; H6 -0.29 2.18 2.61; Ru(s) 0.28 -0.33 0.01; Ru(s) -1.03 1.97 0.00; H(l) 0.23 4.04 2.63; H(l) 2.43 -1.14 2.52; H(l) -3.47 2.58 2.36"}}, "doubts": ["The barrier to getting through the layer from the gas has no estimate here, and may be what limits this step."], "run_times": ["a search for a fragment's layers with the learned potential PET-MAD (136 atoms): 3,846 s on 16 vCPUs (AMD EPYC).", "anneals by molecular dynamics, and relaxations with a learned potential, and not DFT (88 atoms): 125 s on one shared H100.", "relaxations with a learned potential, and not DFT (88 atoms): 2 s on one shared H100.", "rev-vdW-DF2 relaxation of a slab in our DFT code, 4 runs (88 atoms): 64 to 194 s each on 16 vCPUs (AMD EPYC).", "rev-vdW-DF2 single point on a slab in our DFT code, with a search for lower electronic states, 4 runs (88 to 94 atoms): 33 to 490 s each on 16 vCPUs (AMD EPYC).", "a search for a fragment's poses with the learned potential PET-MAD (70 atoms): 143 s on 16 vCPUs (AMD EPYC).", "a search for a step's saddles with the learned potential PET-MAD, 2 runs (70 to 94 atoms): 854 to 1,602 s each on 16 vCPUs (AMD EPYC, Intel Xeon).", "a search for a fragment's poses among spectators with the learned potential PET-MAD (94 atoms): 418 s on 16 vCPUs (Intel Xeon).", "rev-vdW-DF2 search for a saddle and its ends in our DFT code, with the learned potential PET-MAD choosing the steps (94 atoms): 1,177 s on 16 vCPUs (Intel Xeon).", "r²SCAN+rVV10 single point on a slab in our DFT code, with a search for lower electronic states, 2 runs (88 to 94 atoms): 179 to 339 s each on 16 vCPUs (Intel Xeon).", "optB88-vdW single point on a slab in our DFT code, with a search for lower electronic states, 2 runs (88 to 94 atoms): 106 to 151 s each on 16 vCPUs (Intel Xeon).", "RPBE single point on a slab in our DFT code, with a search for lower electronic states, 2 runs (88 to 94 atoms): 46 to 78 s each on 16 vCPUs (AMD EPYC, Intel Xeon).", "rev-vdW-DF2 force constants of an adsorbate by finite differences in our DFT code (94 atoms): 427 s on 16 vCPUs (AMD EPYC)."]}